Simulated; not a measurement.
{"formula": "SnO2", "space_group": "I4/m", "property": "relaxed structure and formation energy", "method": {"name": "r²SCAN", "program": "dft", "known_error": "On oxides and halides in our tests, it missed measured formation enthalpies by 0.07 eV per atom and volumes by 1% on average. Its competing phases and elements may have used any of our builds. Put on one zero, their energies agreed within 0.13 meV per atom in nine of ten, but about one magnetic run in fifty ended in another state."}, "notes": ["A learned potential took the relaxation's first steps, and DFT finished it. No distortion of lower symmetry was looked for, except any that an order of spins or orbitals brings, so the crystal may be unstable against one.", "The values with spin–orbit coupling rest on a further run, with no atom moved. All the others leave it out.", "The hull is built from a list of measured and predicted phases of these elements, in the same method. Most of those were relaxed by a learned potential and then loosely by DFT, which in a few left the potential's cell as it was.", "A label such as O1 counts that element's sites, in the structure's order.", "The formation energy is relative to grey Sn and O₂ molecules.", "The gap in r²SCAN is typically 20 to 30% too narrow, by our tests."], "structure": {"cell": {"a": 10.655, "c": 3.19}, "sites": [["Sn", "8h", 0.1505, 0.334, 0], ["O", "8h", 0.0412, 0.6599, 0], ["O", "8h", 0.2903, 0.6566, 0]], "relaxed_in": "r²SCAN", "before_relaxation": {"source": "a calculated one from the Materials Project", "space_group": "I4/m", "cell": {"a": 10.747, "c": 3.232}, "sites": [["Sn", "8h", 0.1489, 0.3311, 0], ["O", "8h", 0.043, 0.661, 0], ["O", "8h", 0.2944, 0.6549, 0]]}}, "values": {"formation_energy_eV_per_atom": -1.762, "energy_above_hull_meV_per_atom": 107, "cohesive_energy_eV_per_atom": 4.74, "band_gap_eV": 2.62, "gap_is_direct": false, "least_direct_gap_eV": 2.82, "density_g_per_cm3": 5.53, "volume_Å3_per_atom": 15.09, "magnetic_order": "none", "formation_energy_with_spin_orbit_eV_per_atom": -1.754, "band_gap_with_spin_orbit_eV": 2.62, "least_direct_gap_with_spin_orbit_eV": 2.82, "dimensions_of_bonding": 3, "is_polar": false, "nearest_neighbours_Å": {"Sn–O": 2.04}, "neighbours": {"Sn": "6 O at 2.04 to 2.11 Å [SnO₆ octahedron, angles 79 to 101°]", "O1": "3 Sn (1 at 2.04 and 2 at 2.08 Å)", "O2": "3 Sn (2 at 2.07 and 1 at 2.11 Å)"}, "shortest_distances_of_other_pairs_Å": {"Sn–Sn": 3.19}, "lowest_mixture_of_other_formulas": [{"formula": "Sn2O3", "space_group": "R-3", "share_of_atoms": 0.833, "formation_energy_eV_per_atom": -1.62, "structure_is_from": "OQMD"}, {"formula": "O2", "space_group": "C2/m", "share_of_atoms": 0.167, "formation_energy_eV_per_atom": -0.028, "structure_is_from": "the Materials Project"}], "energy_above_that_mixture_meV_per_atom": -407}, "measured": ["Measured on SnO2 (phase not stated): band gap 3.5 eV (before swift heavy ion irradiation).", "Measured on SnO2 (tetragonal, P42/mnm): band gap 3.6 eV.", "Measured on SnO2 (phase not stated): band gap 3.6 eV (macroscopic bulk).", "Measured on SnO2 (P42/mnm): band gap 3.6 eV (n-type).", "Measured on SnO2 (tetragonal, P42/mnm): cohesive energy 1370 kJ/mol (atomization energy at 0 K).", "Measured on SnO2 (rutile, P42/mnm): cohesive energy 330 kcal/mol.", "Measured on SnO2 (P42/mnm): cohesive energy 1381.1 kJ/mol (atomisation enthalpy at 298 K).", "Measured on SnO2 (cassiterite, P42/mnm): density 6.95 g/cm³ (single crystal).", "Measured on SnO2 (cassiterite, P42/mnm): density 7 g/cm³ (synthetic).", "Measured on SnO2 (cassiterite, P42/mnm): density 6.99 g/cm³ (gem-quality mineral).", "Measured on SnO2 (tetragonal, P42/mnm): formation enthalpy -580.7 kJ/mol (298 K).", "Measured on SnO2 (tetragonal, P42/mnm): formation enthalpy -580.7 kJ/mol, or -2.006 eV/atom (298 K).", "Measured on SnO2 (P42/mnm): formation enthalpy -577.6 kJ/mol (298 K).", "Measured on SnO2 (P42/mnm): volume 11.97 Å³/atom (diffraction).", "Measured on SnO2 (P42/mnm): volume 11.91 Å³/atom (diffraction).", "Measured on SnO2 (P42/mnm): volume 11.92 Å³/atom (diffraction)."], "notes_on_the_results": {"notes": ["Through its 6 O, Sn shares edges with 4 Sn, and corners with 4 Sn (Sn–O–Sn 130°).", "The crystal lies 107 meV per atom above another structure of this formula, one from the Materials Project in space group P4_2/mnm. That structure has a formation energy of −1.869 eV per atom and 12.1 Å³ per atom, and is listed with 6 atoms in its primitive cell. On its own mesh of k-points, that structure's gap is 1.8 eV in r²SCAN.", "No moments survive from a start with parallel spins.", "The band gap is indirect, from the zone-boundary point k = (1, 0, 0) to Γ. The least direct gap lies at a point near k = (0.03, 0.01, 0). Here k is in the reciprocal axes of the conventional cell."]}, "run_times": {"relaxation_and_ground_state": ["The learned potential PET-MAD, first guess at the structure, which DFT may not use (12 atoms): 16 s on 4 vCPUs (AMD EPYC).", "r²SCAN single point, 3 runs (12 atoms): from 15 s (48 k-points) to 30 s (324 k-points) on 4 vCPUs (Intel Xeon), summing to 67 s.", "r²SCAN relaxation (12 atoms, 81 k-points, 4 steps): 11 s on 4 vCPUs (Intel Xeon).", "r²SCAN single point with band energies, 3 runs (12 atoms, 81 k-points): from 5 s (bands at 10 k-points) to 16 s (bands at 6 k-points) on 4 vCPUs, summing to 32 s.", "r²SCAN+SOC single point with band energies (12 atoms, 48 k-points, bands at 11 k-points): 6 s on 16 vCPUs (AMD EPYC).", "Together these used 10 vCPU-minutes."]}}